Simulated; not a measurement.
{"formula": "CuScAs2O7", "space_group": "C2", "property": "Seebeck coefficient against doping and temperature", "of": {"carriers": "holes"}, "method": {"name": "Boltzmann equation at a constant relaxation time, on r²SCAN's bands with spin–orbit coupling", "program": "The DFT code and BoltzTraP2 26.3.1", "known_error": "In our tests on 18 doped crystals with gaps under 1 eV in r²SCAN, it missed 76 measured coefficients by 24 μV/K in the median, and nine in ten by under 100."}, "notes": ["BoltzTraP2 interpolated the bands from 215 k-points that symmetry leaves distinct, and misses further points near the edges by about 1 meV.", "Each mass is that of one parabolic band with as many holes and the same conductivity or Seebeck coefficient. Those are of the holes alone, and count the undoped crystal's own among them.", "While one sign of carrier conducts, the coefficient depends on how the relaxation time changes with energy, and not on its length. The second set of values has scattering in proportion to the density of states, which in doped crystals missed measurements by more, nearly always falling short, and sometimes had the wrong sign.", "Doping only moves the Fermi level in the static crystal's bands, which is crude at 10²¹ per cm³. Phonon drag and polarons are left out, and whether the crystal can be so doped or so heated isn't calculated.", "The remaining notes are on the crystal's structure and ground state.", "r²SCAN binds monovalent Cu in oxides too weakly against divalent Cu and the metal, by about 0.1 eV for each Cu atom in our test against measurement. So it makes Cu₂O unstable against CuO and Cu, though the real one is stable.", "r²SCAN puts Cu's and Ag's filled d levels too high, so such a compound's gap is typically 0.8 to 1.5 eV too narrow, and can close."], "caution": "Some of these results are doubtful; see the notes after them.", "structure": {"cell": {"a": 6.86, "b": 8.476, "c": 4.922, "beta": 103.93}, "sites": [["Cu", "2a", 0, 0, 0], ["Sc", "2a", 0, 0.6251, 0], ["As", "4c", 0.2104, 0.2865, 0.4104], ["O", "2b", 0, 0.2044, 0.5], ["O", "4c", 0.1155, 0.8075, 0.2853], ["O", "4c", 0.1559, 0.4624, 0.2656], ["O", "4c", 0.246, 0.1485, 0.1795]], "relaxed_in": "r²SCAN", "starting_structure": "a calculated one from the Open Quantum Materials Database"}, "values": {"net_doping_per_cm3": [1e+18, 1e+19, 1e+20, 1e+21], "seebeck_coefficient_microvolt_per_K": {"300 K": [760, 562, 364, 167], "600 K": [-366, 392, 400, 202], "900 K": [-302, -290, 198, 210]}, "seebeck_coefficient_with_scattering_by_density_of_states_microvolt_per_K": {"300 K": [713, 521, 324, 136], "600 K": [-472, -553, 220, 182], "900 K": [-289, -321, -428, 54]}, "seebeck_coefficient_by_axis_microvolt_per_K": {"best conducting": {"300 K": [762, 564, 365, 168], "600 K": [-296, 460, 402, 202], "900 K": [-285, -253, 262, 211]}, "second": {"300 K": [760, 562, 364, 167], "600 K": [-321, 437, 400, 201], "900 K": [-337, -366, 242, 209]}, "third": {"300 K": [729, 531, 334, 148], "600 K": [-509, -330, 369, 206], "900 K": [-287, -262, -336, 185]}}, "conductivity_over_relaxation_time_1e18_per_ohm_m_s": {"300 K": [0.0048, 0.048, 0.47, 4.4], "600 K": [0.042, 0.037, 0.31, 2.8], "900 K": [0.57, 0.41, 0.28, 2.0]}, "conductivity_over_relaxation_time_by_axis_1e18_per_ohm_m_s": {"best conducting": {"300 K": [0.0084, 0.084, 0.83, 7.7], "600 K": [0.051, 0.062, 0.55, 5.0], "900 K": [0.68, 0.5, 0.47, 3.6]}, "second": {"300 K": [0.0055, 0.055, 0.55, 5.0], "600 K": [0.038, 0.041, 0.35, 3.3], "900 K": [0.55, 0.38, 0.31, 2.3]}, "third": {"300 K": [0.00039, 0.0039, 0.038, 0.31], "600 K": [0.037, 0.0084, 0.023, 0.2], "900 K": [0.5, 0.36, 0.082, 0.16]}}, "undoped_seebeck_coefficient_microvolt_per_K": {"600 K": -417, "900 K": -302}, "undoped_seebeck_coefficient_with_scattering_by_density_of_states_microvolt_per_K": {"600 K": -433, "900 K": -286}, "undoped_seebeck_coefficient_by_axis_microvolt_per_K": {"best conducting": {"600 K": -385, "900 K": -286}, "second": {"600 K": -477, "900 K": -334}, "third": {"600 K": -394, "900 K": -287}}, "undoped_conductivity_over_relaxation_time_1e18_per_ohm_m_s": {"600 K": 0.061, "900 K": 0.6}, "undoped_conductivity_over_relaxation_time_by_axis_1e18_per_ohm_m_s": {"best conducting": {"600 K": 0.072, "900 K": 0.7}, "second": {"600 K": 0.058, "900 K": 0.57}, "third": {"600 K": 0.054, "900 K": 0.52}}, "undoped_carriers_of_each_sign_per_cm3": {"600 K": 1e+18, "900 K": 1.1e+19}, "fermi_level_below_the_valence_band_top_eV": {"300 K": [-0.17, -0.11, -0.05, 0.02], "600 K": [-0.37, -0.28, -0.16, -0.03], "900 K": [-0.45, -0.42, -0.28, -0.09]}, "conductivity_mass_in_electron_masses": {"300 K": [5.9, 5.9, 6.0, 6.5], "600 K": [9.1, 9.1, 9.2, 10], "900 K": [13, 13, 13, 14]}, "seebeck_mass_in_electron_masses": {"300 K": [7.9, 7.9, 7.8, 7.2], "600 K": [5.4, 5.4, 5.3, 4.9], "900 K": [3.9, 3.9, 3.9, 3.6]}, "highest_power_factor_over_relaxation_time_1e10_W_per_m_K2_s": {"300 K": 12, "600 K": 12, "900 K": 8.8}, "doping_at_that_power_factor_per_cm3": {"300 K": 8e+20, "600 K": 1e+21, "900 K": 1e+21}, "seebeck_coefficient_at_that_power_factor_microvolt_per_K": {"300 K": 184, "600 K": 202, "900 K": 210}, "gap_of_these_bands_eV": 0.56}, "ground_state": {"method": "r²SCAN", "program": "dft", "energy_above_hull_meV_per_atom": 60, "magnetic_order": "none"}, "notes_on_the_results": {"notes": ["The undoped crystal's own electrons and holes change the coefficient by 10 μV/K or more up to 10¹⁹ per cm³ at 600 K and up to 10²⁰ at 900 K, and the second set's often at heavier doping and lower temperature too. Those values, of which some even have their sign reversed, hang on the gap, and on giving electrons and holes the same relaxation time. r²SCAN usually makes a gap too narrow. HSE06 gives these bands a gap of 2.11 eV.", "The holes are so heavy that they may hop rather than move in bands, which the calculation assumes.", "The bands have a gap of 0.56 eV, against a gap of 0.57 eV without spin–orbit coupling.", "Within 0.3 eV of their top, the valence bands have maxima at the zone-boundary point k = (0, 0, 0.5) (one valley) and at the zone-boundary point k = (0, 1, 0) (one valley, 0.01 eV lower). Here k is in the reciprocal axes of the conventional cell. Valleys with a barrier of under 15 meV between them count as one.", "The undoped values hang on the gap, and the coefficient above all on the assumption that electrons and holes have the same relaxation time. At 300 K the gap is too wide for the sums to give them.", "The values without an axis are for grains of all orientations side by side. In so low a symmetry the axes are the conductivity's principal ones, which are found anew at each doping and temperature. It can conduct under 5% as well along the third as it does at best, so the coefficient there is of little use, and a few carriers of the other sign can set it.", "The highest power factor is sought among the dopings of 10¹⁷ to 10²¹ per cm³ that give the coefficient the carriers' own sign, and leave the Fermi level within 0.5 eV of the gap. At 600 and 900 K it is still rising at one of those limits."]}, "run_times": {"this_property": ["r²SCAN+SOC single point with band energies, 3 runs (11 atoms, 144 k-points): from 27 s (bands at 46 k-points) to 50 s (bands at 121 k-points) on 16 vCPUs (Intel Xeon), summing to 2.0 min.", "BoltzTraP2, band interpolation and Boltzmann transport (11 atoms, 12 bands, 215 irreducible k-points): 7 s on 4 vCPUs (AMD EPYC).", "BoltzTraP2, band interpolation and search for valleys (11 atoms, 12 bands, 215 irreducible k-points): 3 s on 4 vCPUs (AMD EPYC).", "Together these used 33 vCPU-minutes."]}}